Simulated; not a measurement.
{"material": "amorphous Ag₁₃Si₁₀Te₆₇Se₁₀", "family": "selector and phase-change alloys", "design": {"base": "Te", "second": "Se", "second_percent": 10, "third": "Si", "third_percent": 10, "fourth": "Ag", "fourth_percent": 13}, "nominal_atomic_percent": {"Ag": 13.0, "Se": 10.0, "Si": 10.0, "Te": 67.0}, "method": "One cell of this glass, which learned potentials quenched from the melt and DFT then relaxed. One cell's values scatter about the glass's. The melts were cooled under a load, which was chosen to bring six trial glasses near their measured densities. So fast a quench leaves more disorder than a real glass has, and the composition may really crystallise or unmix. VASP then calculated the cells in r²SCAN+rVV10 at one k-point, without spin. A cell counts as relaxed if no force is over 0.15 eV/Å. A learned potential proposes how the ions follow a strain or a field, and directions in which it slides are pinned. That can leave one cell's modulus a fifth too high. The moduli are Voigt's averages, an upper bound. Neighbours are counted within 0.4 Å of the sum of their covalent radii but not across four-membered rings, and their means are over the atoms. The mean bond length averages each kind of bond's median. The formation energy is from the elements' crystals and molecules, whose runs had their own cutoff and k-meshes, with no correction. The electrons' responses are plain r²SCAN's. The spectrum is of independent electrons on a finer mesh, with the empty bands raised by HSE06's shift. Tauc's line is fitted where α is 100,000 to 400,000 per cm. The index is at 1550 nm, from that spectrum alone. The index leaves out the defects' absorption, below the Tauc gap or under 0.25 eV in r²SCAN. A nearly gapless cell's index can be a fifth from the others'.", "check_against_measurements": {"summary": "Against measurements on chalcogenide films and glasses, this method's mean error, and its root-mean-square error in a change, were: density 3% low and 4% (32 cases, and 1 with no value); Young's modulus 14% low and 20% (32 cases); index 7% high and 11% (18 cases); dielectric constant κ 4% high and 24% (8 cases, and 2 with no value); Tauc gap 22% low and 29% (27 cases). Over amorphous materials of all sorts, they were 1% high and 2% for 50 bond lengths, and 1% high and 13% for 53 coordination numbers. Between like materials the Tauc gap did no better than predicting no change. There were too few cases to judge dielectric constant κ. No formation energy or thermal conductivity was compared.", "properties": {"density": {"bar": "met", "least_change_taken_as_resolved": "10%"}, "Young's modulus": {"bar": "missed, with an error in a change of 20%, against a bar of 13% and 44% for predicting no change", "least_change_taken_as_resolved": "22%"}, "refractive index": {"bar": "missed, with an error in a change of 11%, against a bar of 3.5% and 22% for predicting no change", "least_change_taken_as_resolved": "13%"}, "mean bond length": {"bar": "missed, with an error in a change of 2.7% among films, against a bar of 2% and 22% for predicting no change", "least_change_taken_as_resolved": "4%"}, "mean coordination number": {"bar": "missed, with an error in a change of 13% (15% among films), against a bar of 10% and 69% for predicting no change", "least_change_taken_as_resolved": "17%"}}, "failed": {"Tauc gap, between like materials": "an error in a change of 29%, against a bar of 9% and 24% for predicting no change"}}, "atoms_in_the_cell": {"Ag": 12, "Se": 10, "Si": 10, "Te": 65}, "density_g_per_cm3": 5.694, "youngs_modulus_gpa": 22.204, "mean_coordination": 3.01, "mean_bond_length_angstrom": 2.728, "formation_energy_ev_per_atom": 0.013, "refractive_index": 4.658, "tauc_gap_ev": 0.435, "bulk_modulus_gpa": 18.575, "shear_modulus_gpa": 8.535, "hse06_gap_between_levels_at_gamma_ev": 0.293, "failures": ["It gave no response to a field. Its gap in r²SCAN is under 0.25 eV, which is too narrow for a finite field."], "structure_from_the_learned_potential": {"cubic_cell_side_angstrom": 14.299, "positions_angstrom": {"Ag": [[8.901, 4.736, 7.128], [14.243, 9.583, 11.042], [5.557, 12.061, 13.721], [9.815, 13.324, 8.299], [3.922, 9.589, 4.494], [13.247, 6.697, 10.996], [3.495, 5.172, 4.637], [0.003, 6.643, 5.663], [10.244, 9.053, 7.533], [0.291, 11.136, 4.757], [13.204, 2.416, 10.931], [14.05, 9.829, 2.073]], "Se": [[13.51, 13.056, 7.73], [3.001, 6.836, 10.215], [12.022, 6.905, 4.27], [7.671, 11.028, 2.928], [0.87, 3.96, 2.424], [3.904, 10.631, 10.163], [11.9, 8.717, 12.118], [11.665, 4.516, 11.278], [12.012, 10.363, 5.963], [5.517, 8.055, 12.461]], "Si": [[3.6, 8.698, 11.37], [5.572, 11.984, 2.8], [6.611, 6.882, 10.792], [11.103, 9.011, 4.43], [4.068, 1.456, 12.49], [11.092, 5.162, 13.319], [2.287, 7.661, 8.202], [8.165, 12.665, 1.371], [11.67, 7.37, 13.88], [0.664, 0.19, 8.624]], "Te": [[3.049, 13.738, 8.156], [3.391, 2.437, 3.85], [8.181, 11.149, 13.667], [0.235, 12.027, 0.382], [1.309, 1.019, 5.04], [2.74, 0.765, 0.207], [8.852, 3.451, 1.729], [8.958, 1.098, 13.666], [6.603, 7.858, 8.457], [14.276, 8.779, 8.345], [0.78, 6.237, 13.119], [2.199, 12.966, 3.636], [8.645, 2.517, 10.453], [6.341, 5.737, 4.389], [5.384, 8.087, 2.623], [13.001, 5.975, 8.257], [5.479, 1.75, 5.655], [12.631, 12.935, 3.892], [2.906, 6.69, 2.344], [1.331, 3.267, 13.917], [10.241, 14.057, 1.547], [7.526, 11.672, 6.128], [8.805, 1.077, 4.614], [12.945, 1.733, 13.675], [8.586, 5.284, 13.728], [1.384, 11.199, 7.358], [10.876, 0.838, 10.144], [11.163, 10.18, 2.186], [14.183, 3.87, 4.835], [10.096, 10.84, 9.627], [14.135, 0.003, 2.01], [11.975, 12.376, 13.335], [0.038, 2.593, 8.231], [11.588, 2.829, 4.549], [13.703, 7.121, 1.058], [5.48, 13.963, 11.535], [3.691, 5.03, 13.848], [6.088, 14.128, 1.567], [9.508, 5.775, 4.585], [4.082, 10.547, 1.396], [7.351, 10.556, 10.055], [6.122, 3.889, 2.314], [4.579, 12.32, 5.081], [8.947, 7.361, 11.455], [4.142, 2.057, 8.119], [11.463, 2.162, 7.454], [6.77, 12.834, 8.511], [2.555, 2.594, 10.822], [9.743, 7.963, 1.098], [9.974, 12.987, 5.493], [1.858, 9.399, 13.035], [1.312, 8.552, 4.047], [8.467, 1.974, 7.39], [5.979, 4.452, 10.392], [9.317, 13.155, 11.964], [2.211, 5.478, 7.046], [6.125, 5.134, 7.64], [3.764, 9.472, 7.269], [3.173, 12.002, 12.31], [8.716, 8.446, 5.157], [11.939, 3.759, 0.978], [13.055, 12.167, 10.778], [10.302, 6.579, 8.679], [0.624, 0.102, 11.198], [5.734, 3.11, 13.453]]}}, "structure_relaxed_by_dft": {"cubic_cell_side_angstrom": 14.594, "positions_angstrom": {"Ag": [[8.791, 4.924, 7.192], [14.545, 9.597, 11.422], [5.558, 12.297, 13.899], [10.994, 13.403, 8.491], [3.897, 9.971, 4.706], [13.524, 6.72, 11.228], [3.379, 5.219, 4.648], [14.574, 6.941, 5.462], [10.523, 9.19, 7.865], [14.445, 11.731, 5.406], [13.094, 1.919, 11.869], [14.246, 9.88, 1.848]], "Se": [[13.713, 13.381, 7.776], [3.086, 6.926, 10.307], [12.115, 6.94, 4.504], [7.777, 11.284, 2.99], [1.673, 4.22, 1.963], [4.117, 10.751, 10.344], [12.153, 8.737, 12.357], [12.165, 4.377, 11.766], [12.241, 10.445, 6.136], [5.693, 8.115, 12.604]], "Si": [[3.77, 8.765, 11.489], [5.702, 12.32, 2.866], [6.805, 6.959, 10.937], [11.381, 9.097, 4.555], [4.134, 1.45, 12.608], [11.402, 5.153, 13.708], [2.119, 7.74, 8.38], [8.288, 12.821, 1.32], [11.964, 7.399, 14.14], [0.557, 0.225, 8.717]], "Te": [[2.971, 14.141, 8.221], [3.854, 2.423, 3.959], [8.21, 11.435, 13.845], [0.326, 12.024, 0.258], [1.295, 1.441, 4.728], [2.816, 0.717, 0.018], [8.869, 3.717, 1.911], [9.155, 1.014, 14.034], [6.696, 8.027, 8.626], [14.422, 8.873, 8.694], [0.859, 6.307, 13.296], [2.029, 12.894, 4.179], [8.816, 2.69, 10.577], [6.286, 6.151, 4.464], [5.367, 8.565, 2.757], [13.057, 6.096, 8.522], [5.732, 1.858, 6.027], [12.923, 13.311, 3.663], [2.888, 7.221, 2.634], [1.27, 3.223, 14.056], [10.432, 14.184, 1.483], [7.868, 12.365, 6.226], [9.304, 1.311, 4.798], [13.18, 1.686, 0.06], [8.856, 5.244, 13.948], [1.395, 11.339, 7.721], [11.01, 0.848, 10.378], [11.437, 10.207, 2.251], [0.215, 4.051, 4.083], [10.369, 11.067, 9.893], [0.397, 14.219, 2.088], [12.331, 12.68, 13.627], [0.077, 2.658, 8.25], [11.728, 2.688, 4.86], [14.081, 7.217, 0.955], [5.542, 14.215, 11.711], [3.635, 4.982, 14.01], [6.323, 14.426, 1.598], [9.339, 6.09, 4.738], [4.174, 10.968, 1.383], [7.576, 10.865, 10.089], [6.179, 4.347, 2.323], [4.739, 12.646, 5.183], [9.214, 7.233, 11.623], [4.092, 2.171, 8.315], [11.861, 2.618, 7.746], [7.014, 13.231, 8.687], [2.438, 2.55, 11.048], [10.038, 8.043, 1.071], [10.4, 13.431, 5.744], [2.064, 9.479, 13.205], [1.199, 9.041, 4.031], [8.631, 2.222, 7.756], [6.063, 4.518, 10.606], [9.639, 13.532, 12.191], [1.857, 5.667, 7.047], [6.039, 5.285, 7.891], [3.631, 9.538, 7.426], [3.224, 12.109, 12.387], [8.965, 8.8, 5.418], [12.133, 3.937, 1.255], [13.402, 12.222, 11.124], [10.355, 6.619, 8.851], [0.504, 0.037, 11.313], [5.751, 3.106, 13.653]]}}, "run_times": ["melt and quench on the learned potential PET-MAD-S 1.6 (with VASP's single points, to correct its pressure), 6 runs (97 to 103 atoms): 4,272 to 6,288 s each on 4 vCPUs (AMD EPYC).", "r²SCAN+rVV10 relaxation in VASP, 6 runs (97 to 103 atoms): 893 to 1,984 s each on 16 vCPUs (AMD EPYC, Intel Xeon).", "a step, with no result, 4 runs: 112 to 10,080 s each on 16 vCPUs (AMD EPYC, Intel Xeon).", "r²SCAN+rVV10 elastic constants in VASP, 6 runs (97 to 103 atoms): 1,228 to 2,402 s each on 16 vCPUs (AMD EPYC, Intel Xeon).", "HSE06 levels in VASP, 4 runs (97 to 103 atoms): 211 to 272 s each on 16 vCPUs (AMD EPYC, Intel Xeon).", "r²SCAN optical spectrum in VASP, 4 runs (97 to 103 atoms): 607 to 902 s each on 16 vCPUs (AMD EPYC, Intel Xeon)."]}